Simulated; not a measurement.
{"material": "amorphous P₀.₈Be₀.₂O₁.₃₄N₀.₅₇ on GaN", "family": "amorphous insulators on GaN and silicon carbide", "design": {"channel": "GaN", "host": "P", "guest": "Be", "share": 0.2, "nitrogen": 0.3}, "what": "one periodic stack of amorphous P₀.₈Be₀.₂O₁.₃₄N₀.₅₇ and GaN(0001), with two interfaces", "formula": "Be9Ga120H18N148O66P36", "method": "Quenched from the melt with the learned potential PET-MAD, and partly relaxed in r²SCAN with the channel's inner planes held. The barriers use this stack's line-up, HSE06 edges for the channel, and dielectric-dependent PBE0 edges for the vibrating glass. The channel is two mirrored halves, whose backs are capped with hydrogen and face each other across a gap.", "check_against_measurements": {"summary": "Barriers for holes were compared with 18 photoemission values from three groups, mostly of simple oxides on GaN. A change of insulator within one group's values was 0.63 eV off, against 1.03 eV for predicting no change, but among the metal oxides alone it was hardly better than predicting no change. Barriers for electrons failed the same check (1.6 eV off, no better than no change), and oxynitrides, the interface's own dipole and the other properties are unchecked.", "properties": {"barrier for holes": {"bar": "missed, with an error in a change of 0.63 eV, where 0.5 was allowed and predicting no change gives 1.03", "least_change_taken_as_resolved": "0.65 eV"}}, "failed": {"barrier for electrons": "an error in a change of 1.63 eV, against a bar of 0.50 and 1.60 for predicting no change"}}, "known_limit": "Against 12 measured cases on GaN and SiC, ten of this method's conduction edges were within about 0.8 eV, as often high as low. MgO's was about 3 eV too low, and that of an oxide of Al and Ti 1.5 eV too high. So a change in the barrier for electrons between insulators was no better than predicting none.", "caveats": ["By our own rule, a cell is partly crystallised if its cations' strongest Bragg peak is over half a perfect crystal's. Glassy ones have 0.15 to 0.4 of it, and some lie between.", "The hybrid's gaps of these glasses can miss those of real films by about 2 eV either way. Silica's is 9.9 eV against a measured 8.9 (Afanas'ev and Stesmans, 2000), and MgO's barriers on GaN are 2.3 eV for holes and 0.1 for electrons, against a measured 1.2 and 2.8 (Supardan and colleagues, 2019)."], "quench_ps": 14.1, "partly_crystallised": false, "strongest_bragg_peak_of_the_cations": 0.279, "barriers_ev": {"electrons": null, "holes": null}, "r2scan_gap_at_one_k_point_ev": 0.034, "largest_force_left_ev_angstrom": 0.087, "structure_from_learned_potential": {"lattice_angstrom": [[9.567, 5.524, 0.0], [-9.567, 5.524, 0.0], [0.0, 0.0, 51.286]], "sites_fractional": [["Ga", 0.0009, 0.5014, 0.5455], ["Ga", 0.1693, 0.8454, 0.5483], ["Ga", 0.9916, 0.9957, 0.5486], ["Ga", 0.1645, 0.3344, 0.5468], ["Ga", 0.3271, 0.6629, 0.5479], ["Ga", 0.3364, 0.1703, 0.5446], ["Ga", 0.4987, 0.5, 0.5457], ["Ga", 0.6595, 0.8258, 0.5496], ["Ga", 0.4981, 0.0016, 0.5459], ["Ga", 0.6715, 0.3378, 0.5464], ["Ga", 0.8399, 0.666, 0.5464], ["Ga", 0.8303, 0.169, 0.5483], ["N", 0.1661, 0.6749, 0.5353], ["N", 0.3342, 0.0026, 0.533], ["N", 0.1607, 0.1642, 0.5358], ["N", 0.3307, 0.4996, 0.5338], ["N", 0.4958, 0.8301, 0.5358], ["N", 0.5045, 0.3373, 0.5339], ["N", 0.6713, 0.6674, 0.5354], ["N", 0.8247, 0.9974, 0.5363], ["N", 0.6669, 0.1691, 0.5344], ["N", 0.8355, 0.5004, 0.5325], ["N", 0.0004, 0.8374, 0.5347], ["N", 0.9967, 0.3313, 0.5339], ["Ga", 0.1669, 0.6686, 0.4969], ["Ga", 0.3332, 0.9995, 0.4958], ["Ga", 0.1649, 0.166, 0.4969], ["Ga", 0.3326, 0.5001, 0.4962], ["Ga", 0.4995, 0.8324, 0.4971], ["Ga", 0.5014, 0.3342, 0.4961], ["Ga", 0.6681, 0.6675, 0.4969], ["Ga", 0.8317, 0.9995, 0.4975], ["Ga", 0.6674, 0.1675, 0.4965], ["Ga", 0.8337, 0.5, 0.4956], ["Ga", 0.0006, 0.8341, 0.4967], ["Ga", 0.999, 0.3327, 0.4963], ["N", 0.0, 0.5, 0.484], ["N", 0.1667, 0.8333, 0.484], ["N", 0.0, 0.0, 0.484], ["N", 0.1667, 0.3333, 0.484], ["N", 0.3333, 0.6667, 0.484], ["N", 0.3333, 0.1667, 0.484], ["N", 0.5, 0.5, 0.484], ["N", 0.6667, 0.8333, 0.484], ["N", 0.5, 0.0, 0.484], ["N", 0.6667, 0.3333, 0.484], ["N", 0.8333, 0.6667, 0.484], ["N", 0.8333, 0.1667, 0.484], ["Ga", 0.0, 0.5, 0.4458], ["Ga", 0.1667, 0.8333, 0.4458], ["Ga", 0.0, 0.0, 0.4458], ["Ga", 0.1667, 0.3333, 0.4458], ["Ga", 0.3333, 0.6667, 0.4458], ["Ga", 0.3333, 0.1667, 0.4458], ["Ga", 0.5, 0.5, 0.4458], ["Ga", 0.6667, 0.8333, 0.4458], ["Ga", 0.5, 0.0, 0.4458], ["Ga", 0.6667, 0.3333, 0.4458], ["Ga", 0.8333, 0.6667, 0.4458], ["Ga", 0.8333, 0.1667, 0.4458], ["N", 0.1667, 0.6667, 0.4333], ["N", 0.3333, 1.0, 0.4333], ["N", 0.1667, 0.1667, 0.4333], ["N", 0.3333, 0.5, 0.4333], ["N", 0.5, 0.8333, 0.4333], ["N", 0.5, 0.3333, 0.4333], ["N", 0.6667, 0.6667, 0.4333], ["N", 0.8333, 1.0, 0.4333], ["N", 0.6667, 0.1667, 0.4333], ["N", 0.8333, 0.5, 0.4333], ["N", 0.0, 0.8333, 0.4333], ["N", 1.0, 0.3333, 0.4333], ["Ga", 0.1667, 0.6667, 0.3952], ["Ga", 0.3333, 1.0, 0.3952], ["Ga", 0.1667, 0.1667, 0.3952], ["Ga", 0.3333, 0.5, 0.3952], ["Ga", 0.5, 0.8333, 0.3952], ["Ga", 0.5, 0.3333, 0.3952], ["Ga", 0.6667, 0.6667, 0.3952], ["Ga", 0.8333, 1.0, 0.3952], ["Ga", 0.6667, 0.1667, 0.3952], ["Ga", 0.8333, 0.5, 0.3952], ["Ga", 0.0, 0.8333, 0.3952], ["Ga", 1.0, 0.3333, 0.3952], ["N", 0.0, 0.5, 0.3827], ["N", 0.1667, 0.8333, 0.3827], ["N", 0.0, 0.0, 0.3827], ["N", 0.1667, 0.3333, 0.3827], ["N", 0.3333, 0.6667, 0.3827], ["N", 0.3333, 0.1667, 0.3827], ["N", 0.5, 0.5, 0.3827], ["N", 0.6667, 0.8333, 0.3827], ["N", 0.5, 0.0, 0.3827], ["N", 0.6667, 0.3333, 0.3827], ["N", 0.8333, 0.6667, 0.3827], ["N", 0.8333, 0.1667, 0.3827], ["Ga", 0.0, 0.5, 0.3445], ["Ga", 0.1667, 0.8333, 0.3445], ["Ga", 0.0, 0.0, 0.3445], ["Ga", 0.1667, 0.3333, 0.3445], ["Ga", 0.3333, 0.6667, 0.3445], ["Ga", 0.3333, 0.1667, 0.3445], ["Ga", 0.5, 0.5, 0.3445], ["Ga", 0.6667, 0.8333, 0.3445], ["Ga", 0.5, 0.0, 0.3445], ["Ga", 0.6667, 0.3333, 0.3445], ["Ga", 0.8333, 0.6667, 0.3445], ["Ga", 0.8333, 0.1667, 0.3445], ["N", 0.1667, 0.6667, 0.332], ["N", 0.3333, 1.0, 0.332], ["N", 0.1667, 0.1667, 0.332], ["N", 0.3333, 0.5, 0.332], ["N", 0.5, 0.8333, 0.332], ["N", 0.5, 0.3333, 0.332], ["N", 0.6667, 0.6667, 0.332], ["N", 0.8333, 1.0, 0.332], ["N", 0.6667, 0.1667, 0.332], ["N", 0.8333, 0.5, 0.332], ["N", 0.0, 0.8333, 0.332], ["N", 1.0, 0.3333, 0.332], ["H", 0.3333, 1.0, 0.3121], ["H", 0.1667, 0.1667, 0.3121], ["H", 0.3333, 0.5, 0.3121], ["H", 0.5, 0.8333, 0.3121], ["H", 0.6667, 0.6667, 0.3121], ["H", 0.6667, 0.1667, 0.3121], ["H", 0.8333, 0.5, 0.3121], ["H", 0.0, 0.8333, 0.3121], ["H", 1.0, 0.3333, 0.3121], ["Ga", 0.9935, 0.491, 0.9997], ["Ga", 0.1649, 0.8224, 0.9973], ["Ga", 0.9982, 0.9961, 0.0015], ["Ga", 0.1704, 0.3391, 0.9986], ["Ga", 0.3368, 0.6665, 0.0033], ["Ga", 0.3281, 0.1664, 0.002], ["Ga", 0.4974, 0.4953, 0.0029], ["Ga", 0.6661, 0.8329, 0.0024], ["Ga", 0.5054, 0.009, 0.0008], ["Ga", 0.6652, 0.3362, 0.0003], ["Ga", 0.8293, 0.6623, 0.9995], ["Ga", 0.8365, 0.1612, 0.0016], ["N", 0.163, 0.6588, 0.0116], ["N", 0.3281, 0.9949, 0.0103], ["N", 0.1608, 0.1676, 0.0127], ["N", 0.3327, 0.4981, 0.0142], ["N", 0.5008, 0.8393, 0.0127], ["N", 0.4977, 0.3279, 0.014], ["N", 0.6649, 0.6641, 0.0126], ["N", 0.8332, 0.9956, 0.0149], ["N", 0.6742, 0.1726, 0.0129], ["N", 0.8337, 0.4996, 0.0124], ["N", 0.0013, 0.8273, 0.0107], ["N", 0.0029, 0.3313, 0.0119], ["Ga", 0.1653, 0.6656, 0.0505], ["Ga", 0.3321, 0.9986, 0.0502], ["Ga", 0.1653, 0.1674, 0.0509], ["Ga", 0.3326, 0.4987, 0.0517], ["Ga", 0.5008, 0.8349, 0.0512], ["Ga", 0.5002, 0.3324, 0.0516], ["Ga", 0.667, 0.6665, 0.0511], ["Ga", 0.8337, 0.9999, 0.0519], ["Ga", 0.6683, 0.168, 0.051], ["Ga", 0.8335, 0.4998, 0.0507], ["Ga", 0.0004, 0.8321, 0.0501], ["Ga", 0.0012, 0.3333, 0.0505], ["N", 0.0, 0.5, 0.0631], ["N", 0.1667, 0.8333, 0.0631], ["N", 0.0, 0.0, 0.0631], ["N", 0.1667, 0.3333, 0.0631], ["N", 0.3333, 0.6667, 0.0631], ["N", 0.3333, 0.1667, 0.0631], ["N", 0.5, 0.5, 0.0631], ["N", 0.6667, 0.8333, 0.0631], ["N", 0.5, 0.0, 0.0631], ["N", 0.6667, 0.3333, 0.0631], ["N", 0.8333, 0.6667, 0.0631], ["N", 0.8333, 0.1667, 0.0631], ["Ga", 0.0, 0.5, 0.1013], ["Ga", 0.1667, 0.8333, 0.1013], ["Ga", 0.0, 0.0, 0.1013], ["Ga", 0.1667, 0.3333, 0.1013], ["Ga", 0.3333, 0.6667, 0.1013], ["Ga", 0.3333, 0.1667, 0.1013], ["Ga", 0.5, 0.5, 0.1013], ["Ga", 0.6667, 0.8333, 0.1013], ["Ga", 0.5, 0.0, 0.1013], ["Ga", 0.6667, 0.3333, 0.1013], ["Ga", 0.8333, 0.6667, 0.1013], ["Ga", 0.8333, 0.1667, 0.1013], ["N", 0.1667, 0.6667, 0.1138], ["N", 0.3333, 1.0, 0.1138], ["N", 0.1667, 0.1667, 0.1138], ["N", 0.3333, 0.5, 0.1138], ["N", 0.5, 0.8333, 0.1138], ["N", 0.5, 0.3333, 0.1138], ["N", 0.6667, 0.6667, 0.1138], ["N", 0.8333, 1.0, 0.1138], ["N", 0.6667, 0.1667, 0.1138], ["N", 0.8333, 0.5, 0.1138], ["N", 0.0, 0.8333, 0.1138], ["N", 1.0, 0.3333, 0.1138], ["Ga", 0.1667, 0.6667, 0.1519], ["Ga", 0.3333, 1.0, 0.1519], ["Ga", 0.1667, 0.1667, 0.1519], ["Ga", 0.3333, 0.5, 0.1519], ["Ga", 0.5, 0.8333, 0.1519], ["Ga", 0.5, 0.3333, 0.1519], ["Ga", 0.6667, 0.6667, 0.1519], ["Ga", 0.8333, 1.0, 0.1519], ["Ga", 0.6667, 0.1667, 0.1519], ["Ga", 0.8333, 0.5, 0.1519], ["Ga", 0.0, 0.8333, 0.1519], ["Ga", 1.0, 0.3333, 0.1519], ["N", 0.0, 0.5, 0.1644], ["N", 0.1667, 0.8333, 0.1644], ["N", 0.0, 0.0, 0.1644], ["N", 0.1667, 0.3333, 0.1644], ["N", 0.3333, 0.6667, 0.1644], ["N", 0.3333, 0.1667, 0.1644], ["N", 0.5, 0.5, 0.1644], ["N", 0.6667, 0.8333, 0.1644], ["N", 0.5, 0.0, 0.1644], ["N", 0.6667, 0.3333, 0.1644], ["N", 0.8333, 0.6667, 0.1644], ["N", 0.8333, 0.1667, 0.1644], ["Ga", 0.0, 0.5, 0.2026], ["Ga", 0.1667, 0.8333, 0.2026], ["Ga", 0.0, 0.0, 0.2026], ["Ga", 0.1667, 0.3333, 0.2026], ["Ga", 0.3333, 0.6667, 0.2026], ["Ga", 0.3333, 0.1667, 0.2026], ["Ga", 0.5, 0.5, 0.2026], ["Ga", 0.6667, 0.8333, 0.2026], ["Ga", 0.5, 0.0, 0.2026], ["Ga", 0.6667, 0.3333, 0.2026], ["Ga", 0.8333, 0.6667, 0.2026], ["Ga", 0.8333, 0.1667, 0.2026], ["N", 0.1667, 0.6667, 0.215], ["N", 0.3333, 1.0, 0.215], ["N", 0.1667, 0.1667, 0.215], ["N", 0.3333, 0.5, 0.215], ["N", 0.5, 0.8333, 0.215], ["N", 0.5, 0.3333, 0.215], ["N", 0.6667, 0.6667, 0.215], ["N", 0.8333, 1.0, 0.215], ["N", 0.6667, 0.1667, 0.215], ["N", 0.8333, 0.5, 0.215], ["N", 0.0, 0.8333, 0.215], ["N", 1.0, 0.3333, 0.215], ["H", 0.3333, 1.0, 0.2349], ["H", 0.1667, 0.1667, 0.2349], ["H", 0.3333, 0.5, 0.2349], ["H", 0.5, 0.8333, 0.2349], ["H", 0.6667, 0.6667, 0.2349], ["H", 0.6667, 0.1667, 0.2349], ["H", 0.8333, 0.5, 0.2349], ["H", 0.0, 0.8333, 0.2349], ["H", 1.0, 0.3333, 0.2349], ["O", 0.1702, 0.4413, 0.7014], ["P", 0.224, 0.7727, 0.9359], ["O", 0.3291, 0.3356, 0.6407], ["O", 0.2952, 0.1978, 0.9674], ["O", 0.5336, 0.35, 0.7504], ["P", 0.9106, 0.0027, 0.9009], ["P", 0.7124, 0.5438, 0.6279], ["O", 0.9095, 0.6494, 0.579], ["P", 0.4477, 0.66, 0.7343], ["O", 0.4766, 0.5045, 0.5807], ["O", 0.7951, 0.6208, 0.9637], ["P", 0.1427, 0.4832, 0.5938], ["O", 0.0267, 0.1538, 0.9042], ["P", 0.5999, 0.3577, 0.6727], ["O", 0.7452, 0.3702, 0.6691], ["O", 0.97, 0.3584, 0.9172], ["O", 0.594, 0.4174, 0.6992], ["P", 0.1219, 0.5423, 0.689], ["P", 0.398, 0.2164, 0.7599], ["P", 0.3197, 0.4442, 0.6975], ["O", 0.1433, 0.7543, 0.9619], ["P", 0.2292, 0.7208, 0.7179], ["P", 0.8705, 0.5081, 0.592], ["O", 0.5101, 0.7588, 0.7092], ["O", 0.233, 0.0449, 0.9215], ["N", 0.3069, 0.0795, 0.8336], ["O", 0.9206, 0.9425, 0.583], ["O", 0.2522, 0.2274, 0.8657], ["O", 0.7294, 0.3885, 0.5812], ["O", 0.3016, 0.6628, 0.7375], ["O", 0.9404, 0.8267, 0.8012], ["P", 0.8099, 0.6554, 0.7477], ["O", 0.4024, 0.846, 0.6156], ["N", 0.9248, 0.8145, 0.7501], ["O", 0.1915, 0.9233, 0.5817], ["O", 0.4056, 0.1482, 0.8821], ["O", 0.6938, 0.2552, 0.7698], ["O", 0.7477, 0.2285, 0.9384], ["O", 0.0863, 0.2564, 0.6559], ["P", 0.7953, 0.1486, 0.6137], ["P", 0.1307, 0.9293, 0.9047], ["P", 0.4855, 0.9941, 0.6093], ["P", 0.1869, 0.2007, 0.7746], ["O", 0.8602, 0.1238, 0.9668], ["O", 0.5332, 0.8292, 0.6621], ["O", 0.8897, 0.0727, 0.62], ["O", 0.6928, 0.6285, 0.7291], ["Be", 0.8396, 0.391, 0.6464], ["N", 0.6404, 0.0823, 0.6224], ["O", 0.1601, 0.8768, 0.7731], ["Be", 0.3827, 0.1705, 0.9117], ["P", 0.2199, 0.2504, 0.661], ["O", 0.5415, 0.0856, 0.9672], ["N", 0.0567, 0.0406, 0.7821], ["P", 0.0252, 0.8805, 0.7741], ["N", 0.1486, 0.0973, 0.6079], ["N", 0.4012, 0.5715, 0.9207], ["O", 0.3712, 0.0574, 0.6172], ["O", 0.473, 0.4599, 0.9674], ["P", 0.8344, 0.9812, 0.9569], ["O", 0.3332, 0.7001, 0.8813], ["O", 0.1688, 0.0844, 0.6614], ["O", 0.1378, 0.3521, 0.5818], ["P", 0.2655, 0.0643, 0.5972], ["O", 0.9596, 0.9658, 0.9656], ["N", 0.7958, 0.96, 0.8028], ["P", 0.417, 0.2176, 0.8174], ["P", 0.2857, 0.1086, 0.8629], ["O", 0.1224, 0.7868, 0.9134], ["N", 0.5921, 0.0016, 0.7878], ["O", 0.1606, 0.9583, 0.875], ["O", 0.7836, 0.0233, 0.7531], ["P", 0.4827, 0.4753, 0.9113], ["O", 0.5308, 0.7147, 0.7579], ["O", 0.5109, 0.0384, 0.5802], ["Be", 0.3989, 0.363, 0.8594], ["N", 0.702, 0.6352, 0.6065], ["N", 0.2104, 0.611, 0.9289], ["N", 0.4095, 0.5029, 0.7244], ["O", 0.8822, 0.2837, 0.6315], ["O", 0.1864, 0.4348, 0.8908], ["O", 0.8168, 0.9701, 0.9271], ["O", 0.3622, 0.1891, 0.5796], ["P", 0.5995, 0.2039, 0.9478], ["N", 0.252, 0.1798, 0.7473], ["O", 0.9796, 0.9037, 0.9084], ["O", 0.368, 0.8853, 0.9347], ["P", 0.3429, 0.3369, 0.9538], ["P", 0.557, 0.6316, 0.5991], ["Be", 0.0503, 0.3627, 0.6431], ["P", 0.282, 0.5851, 0.8995], ["O", 0.6948, 0.8614, 0.9669], ["O", 0.4714, 0.606, 0.6234], ["N", 0.6441, 0.3527, 0.9626], ["N", 0.8378, 0.5085, 0.6238], ["O", 0.5975, 0.7685, 0.584], ["N", 0.3466, 0.2359, 0.7902], ["N", 0.81, 0.5391, 0.7632], ["P", 0.0501, 0.9256, 0.6577], ["P", 0.443, 0.7193, 0.6799], ["O", 0.4679, 0.3516, 0.8342], ["N", 0.0692, 0.6049, 0.7118], ["N", 0.6356, 0.5331, 0.9229], ["O", 0.0306, 0.4691, 0.6657], ["N", 0.9531, 0.8947, 0.6336], ["P", 0.8856, 0.3766, 0.9375], ["P", 0.9446, 0.9771, 0.8085], ["O", 0.0088, 0.0355, 0.8338], ["N", 0.4306, 0.0868, 0.7621], ["N", 0.3749, 0.3223, 0.9239], ["N", 0.2779, 0.2927, 0.69], ["Be", 0.4456, 0.4971, 0.646], ["Be", 0.5587, 0.4789, 0.723], ["P", 0.5671, 0.1283, 0.7821], ["O", 0.3758, 0.6655, 0.968], ["O", 0.8192, 0.9526, 0.8786], ["Be", 0.2873, 0.9383, 0.7545], ["O", 0.4763, 0.4737, 0.882], ["N", 0.2257, 0.3927, 0.9588], ["O", 0.1451, 0.3033, 0.781], ["Be", 0.0593, 0.3056, 0.9024], ["O", 0.4796, 0.2207, 0.6663], ["O", 0.5161, 0.1816, 0.9243], ["P", 0.9837, 0.0072, 0.6098], ["P", 0.7248, 0.9919, 0.7794], ["O", 0.9516, 0.423, 0.9644], ["O", 0.8361, 0.4828, 0.9286], ["O", 0.2674, 0.6142, 0.5822], ["P", 0.3039, 0.5575, 0.9467], ["N", 0.541, 0.1899, 0.8094], ["Be", 0.6911, 0.3849, 0.7609], ["O", 0.2656, 0.8628, 0.7276], ["N", 0.4017, 0.5576, 0.6741], ["N", 0.998, 0.4826, 0.5839], ["P", 0.7157, 0.5014, 0.9444], ["N", 0.2807, 0.6989, 0.6875], ["O", 0.8259, 0.1785, 0.5844], ["O", 0.147, 0.4777, 0.6228], ["N", 0.6064, 0.4824, 0.6508]]}, "structure_after_r2scan": {"lattice_angstrom": [[9.567, 5.524, 0.0], [-9.567, 5.524, 0.0], [0.0, 0.0, 51.286]], "sites_fractional": [["Ga", 0.0022, 0.5008, 0.5456], ["Ga", 0.171, 0.8438, 0.5482], ["Ga", 0.9931, 0.9958, 0.5486], ["Ga", 0.166, 0.3356, 0.5469], ["Ga", 0.3288, 0.6639, 0.5479], ["Ga", 0.3378, 0.1703, 0.5447], ["Ga", 0.5002, 0.5012, 0.5461], ["Ga", 0.6601, 0.8257, 0.5498], ["Ga", 0.4989, 0.0001, 0.5463], ["Ga", 0.6724, 0.3386, 0.5463], ["Ga", 0.8415, 0.6662, 0.5463], ["Ga", 0.8321, 0.1683, 0.5483], ["N", 0.167, 0.6738, 0.535], ["N", 0.3361, 0.0025, 0.5331], ["N", 0.1629, 0.1651, 0.5361], ["N", 0.3325, 0.5003, 0.5339], ["N", 0.4974, 0.8294, 0.5354], ["N", 0.5054, 0.3382, 0.534], ["N", 0.6729, 0.6678, 0.5354], ["N", 0.8263, 0.9971, 0.5364], ["N", 0.667, 0.1683, 0.5351], ["N", 0.8372, 0.5006, 0.5324], ["N", 0.0026, 0.8377, 0.5347], ["N", 0.9978, 0.331, 0.5339], ["Ga", 0.1671, 0.6685, 0.4969], ["Ga", 0.3335, 0.9994, 0.496], ["Ga", 0.1651, 0.1662, 0.4971], ["Ga", 0.3329, 0.5003, 0.4964], ["Ga", 0.4996, 0.8321, 0.4972], ["Ga", 0.5016, 0.3346, 0.4962], ["Ga", 0.6682, 0.6676, 0.4971], ["Ga", 0.8317, 0.9993, 0.4976], ["Ga", 0.6671, 0.1671, 0.4969], ["Ga", 0.8339, 0.5002, 0.4956], ["Ga", 0.0009, 0.8341, 0.4968], ["Ga", 0.9992, 0.3327, 0.4964], ["N", 0.0, 0.5, 0.484], ["N", 0.1667, 0.8333, 0.484], ["N", 0.0, 0.0, 0.484], ["N", 0.1667, 0.3333, 0.484], ["N", 0.3333, 0.6667, 0.484], ["N", 0.3333, 0.1667, 0.484], ["N", 0.5, 0.5, 0.484], ["N", 0.6667, 0.8333, 0.484], ["N", 0.5, 0.0, 0.484], ["N", 0.6667, 0.3333, 0.484], ["N", 0.8333, 0.6667, 0.484], ["N", 0.8333, 0.1667, 0.484], ["Ga", 0.0, 0.5, 0.4458], ["Ga", 0.1667, 0.8333, 0.4458], ["Ga", 0.0, 0.0, 0.4458], ["Ga", 0.1667, 0.3333, 0.4458], ["Ga", 0.3333, 0.6667, 0.4458], ["Ga", 0.3333, 0.1667, 0.4458], ["Ga", 0.5, 0.5, 0.4458], ["Ga", 0.6667, 0.8333, 0.4458], ["Ga", 0.5, 0.0, 0.4458], ["Ga", 0.6667, 0.3333, 0.4458], ["Ga", 0.8333, 0.6667, 0.4458], ["Ga", 0.8333, 0.1667, 0.4458], ["N", 0.1667, 0.6667, 0.4333], ["N", 0.3333, 1.0, 0.4333], ["N", 0.1667, 0.1667, 0.4333], ["N", 0.3333, 0.5, 0.4333], ["N", 0.5, 0.8333, 0.4333], ["N", 0.5, 0.3333, 0.4333], ["N", 0.6667, 0.6667, 0.4333], ["N", 0.8333, 1.0, 0.4333], ["N", 0.6667, 0.1667, 0.4333], ["N", 0.8333, 0.5, 0.4333], ["N", 0.0, 0.8333, 0.4333], ["N", 1.0, 0.3333, 0.4333], ["Ga", 0.1667, 0.6667, 0.3952], ["Ga", 0.3333, 1.0, 0.3952], ["Ga", 0.1667, 0.1667, 0.3952], ["Ga", 0.3333, 0.5, 0.3952], ["Ga", 0.5, 0.8333, 0.3952], ["Ga", 0.5, 0.3333, 0.3952], ["Ga", 0.6667, 0.6667, 0.3952], ["Ga", 0.8333, 1.0, 0.3952], ["Ga", 0.6667, 0.1667, 0.3952], ["Ga", 0.8333, 0.5, 0.3952], ["Ga", 0.0, 0.8333, 0.3952], ["Ga", 1.0, 0.3333, 0.3952], ["N", 0.0, 0.5, 0.3827], ["N", 0.1667, 0.8333, 0.3827], ["N", 0.0, 0.0, 0.3827], ["N", 0.1667, 0.3333, 0.3827], ["N", 0.3333, 0.6667, 0.3827], ["N", 0.3333, 0.1667, 0.3827], ["N", 0.5, 0.5, 0.3827], ["N", 0.6667, 0.8333, 0.3827], ["N", 0.5, 0.0, 0.3827], ["N", 0.6667, 0.3333, 0.3827], ["N", 0.8333, 0.6667, 0.3827], ["N", 0.8333, 0.1667, 0.3827], ["Ga", 0.0, 0.5, 0.3445], ["Ga", 0.1667, 0.8333, 0.3445], ["Ga", 0.0, 0.0, 0.3445], ["Ga", 0.1667, 0.3333, 0.3445], ["Ga", 0.3333, 0.6667, 0.3445], ["Ga", 0.3333, 0.1667, 0.3445], ["Ga", 0.5, 0.5, 0.3445], ["Ga", 0.6667, 0.8333, 0.3445], ["Ga", 0.5, 0.0, 0.3445], ["Ga", 0.6667, 0.3333, 0.3445], ["Ga", 0.8333, 0.6667, 0.3445], ["Ga", 0.8333, 0.1667, 0.3445], ["N", 0.1667, 0.6667, 0.332], ["N", 0.3333, 1.0, 0.332], ["N", 0.1667, 0.1667, 0.332], ["N", 0.3333, 0.5, 0.332], ["N", 0.5, 0.8333, 0.332], ["N", 0.5, 0.3333, 0.332], ["N", 0.6667, 0.6667, 0.332], ["N", 0.8333, 1.0, 0.332], ["N", 0.6667, 0.1667, 0.332], ["N", 0.8333, 0.5, 0.332], ["N", 0.0, 0.8333, 0.332], ["N", 1.0, 0.3333, 0.332], ["H", 0.3333, 1.0, 0.3121], ["H", 0.1667, 0.1667, 0.3121], ["H", 0.3333, 0.5, 0.3121], ["H", 0.5, 0.8333, 0.3121], ["H", 0.6667, 0.6667, 0.3121], ["H", 0.6667, 0.1667, 0.3121], ["H", 0.8333, 0.5, 0.3121], ["H", 0.0, 0.8333, 0.3121], ["H", 1.0, 0.3333, 0.3121], ["Ga", 0.9935, 0.4924, 0.9992], ["Ga", 0.1658, 0.8243, 0.9968], ["Ga", 0.9981, 0.9972, 0.001], ["Ga", 0.1704, 0.3409, 0.9978], ["Ga", 0.3365, 0.6673, 0.0028], ["Ga", 0.3284, 0.168, 0.0014], ["Ga", 0.4972, 0.4967, 0.0024], ["Ga", 0.666, 0.8344, 0.0018], ["Ga", 0.5056, 0.0106, 0.0003], ["Ga", 0.6653, 0.3377, 0.9999], ["Ga", 0.8299, 0.6636, 0.9989], ["Ga", 0.8374, 0.163, 0.0016], ["N", 0.1632, 0.6601, 0.0115], ["N", 0.3287, 0.9969, 0.0104], ["N", 0.1607, 0.1688, 0.0124], ["N", 0.3327, 0.4993, 0.014], ["N", 0.5009, 0.8406, 0.0124], ["N", 0.4979, 0.3295, 0.0139], ["N", 0.6654, 0.6657, 0.0122], ["N", 0.8333, 0.9965, 0.0148], ["N", 0.6746, 0.1741, 0.0127], ["N", 0.8337, 0.5009, 0.0122], ["N", 0.0015, 0.8287, 0.0105], ["N", 0.0034, 0.3333, 0.0119], ["Ga", 0.1653, 0.6657, 0.0503], ["Ga", 0.332, 0.9989, 0.05], ["Ga", 0.1652, 0.1677, 0.0506], ["Ga", 0.3324, 0.4987, 0.0514], ["Ga", 0.5007, 0.8351, 0.051], ["Ga", 0.5001, 0.3326, 0.0514], ["Ga", 0.6671, 0.6667, 0.0508], ["Ga", 0.8337, 0.9999, 0.0518], ["Ga", 0.6683, 0.1683, 0.0508], ["Ga", 0.8335, 0.5, 0.0505], ["Ga", 0.0004, 0.8323, 0.0499], ["Ga", 0.0015, 0.3336, 0.0504], ["N", 0.0, 0.5, 0.0631], ["N", 0.1667, 0.8333, 0.0631], ["N", 0.0, 0.0, 0.0631], ["N", 0.1667, 0.3333, 0.0631], ["N", 0.3333, 0.6667, 0.0631], ["N", 0.3333, 0.1667, 0.0631], ["N", 0.5, 0.5, 0.0631], ["N", 0.6667, 0.8333, 0.0631], ["N", 0.5, 0.0, 0.0631], ["N", 0.6667, 0.3333, 0.0631], ["N", 0.8333, 0.6667, 0.0631], ["N", 0.8333, 0.1667, 0.0631], ["Ga", 0.0, 0.5, 0.1013], ["Ga", 0.1667, 0.8333, 0.1013], ["Ga", 0.0, 0.0, 0.1013], ["Ga", 0.1667, 0.3333, 0.1013], ["Ga", 0.3333, 0.6667, 0.1013], ["Ga", 0.3333, 0.1667, 0.1013], ["Ga", 0.5, 0.5, 0.1013], ["Ga", 0.6667, 0.8333, 0.1013], ["Ga", 0.5, 0.0, 0.1013], ["Ga", 0.6667, 0.3333, 0.1013], ["Ga", 0.8333, 0.6667, 0.1013], ["Ga", 0.8333, 0.1667, 0.1013], ["N", 0.1667, 0.6667, 0.1138], ["N", 0.3333, 1.0, 0.1138], ["N", 0.1667, 0.1667, 0.1138], ["N", 0.3333, 0.5, 0.1138], ["N", 0.5, 0.8333, 0.1138], ["N", 0.5, 0.3333, 0.1138], ["N", 0.6667, 0.6667, 0.1138], ["N", 0.8333, 1.0, 0.1138], ["N", 0.6667, 0.1667, 0.1138], ["N", 0.8333, 0.5, 0.1138], ["N", 0.0, 0.8333, 0.1138], ["N", 1.0, 0.3333, 0.1138], ["Ga", 0.1667, 0.6667, 0.1519], ["Ga", 0.3333, 1.0, 0.1519], ["Ga", 0.1667, 0.1667, 0.1519], ["Ga", 0.3333, 0.5, 0.1519], ["Ga", 0.5, 0.8333, 0.1519], ["Ga", 0.5, 0.3333, 0.1519], ["Ga", 0.6667, 0.6667, 0.1519], ["Ga", 0.8333, 1.0, 0.1519], ["Ga", 0.6667, 0.1667, 0.1519], ["Ga", 0.8333, 0.5, 0.1519], ["Ga", 0.0, 0.8333, 0.1519], ["Ga", 1.0, 0.3333, 0.1519], ["N", 0.0, 0.5, 0.1644], ["N", 0.1667, 0.8333, 0.1644], ["N", 0.0, 0.0, 0.1644], ["N", 0.1667, 0.3333, 0.1644], ["N", 0.3333, 0.6667, 0.1644], ["N", 0.3333, 0.1667, 0.1644], ["N", 0.5, 0.5, 0.1644], ["N", 0.6667, 0.8333, 0.1644], ["N", 0.5, 0.0, 0.1644], ["N", 0.6667, 0.3333, 0.1644], ["N", 0.8333, 0.6667, 0.1644], ["N", 0.8333, 0.1667, 0.1644], ["Ga", 0.0, 0.5, 0.2026], ["Ga", 0.1667, 0.8333, 0.2026], ["Ga", 0.0, 0.0, 0.2026], ["Ga", 0.1667, 0.3333, 0.2026], ["Ga", 0.3333, 0.6667, 0.2026], ["Ga", 0.3333, 0.1667, 0.2026], ["Ga", 0.5, 0.5, 0.2026], ["Ga", 0.6667, 0.8333, 0.2026], ["Ga", 0.5, 0.0, 0.2026], ["Ga", 0.6667, 0.3333, 0.2026], ["Ga", 0.8333, 0.6667, 0.2026], ["Ga", 0.8333, 0.1667, 0.2026], ["N", 0.1667, 0.6667, 0.215], ["N", 0.3333, 1.0, 0.215], ["N", 0.1667, 0.1667, 0.215], ["N", 0.3333, 0.5, 0.215], ["N", 0.5, 0.8333, 0.215], ["N", 0.5, 0.3333, 0.215], ["N", 0.6667, 0.6667, 0.215], ["N", 0.8333, 1.0, 0.215], ["N", 0.6667, 0.1667, 0.215], ["N", 0.8333, 0.5, 0.215], ["N", 0.0, 0.8333, 0.215], ["N", 1.0, 0.3333, 0.215], ["H", 0.3333, 1.0, 0.2349], ["H", 0.1667, 0.1667, 0.2349], ["H", 0.3333, 0.5, 0.2349], ["H", 0.5, 0.8333, 0.2349], ["H", 0.6667, 0.6667, 0.2349], ["H", 0.6667, 0.1667, 0.2349], ["H", 0.8333, 0.5, 0.2349], ["H", 0.0, 0.8333, 0.2349], ["H", 1.0, 0.3333, 0.2349], ["O", 0.1877, 0.4408, 0.7039], ["P", 0.2254, 0.777, 0.9353], ["O", 0.3381, 0.3414, 0.6412], ["O", 0.2957, 0.2003, 0.9671], ["O", 0.5498, 0.3613, 0.7517], ["P", 0.9093, 0.0034, 0.9001], ["P", 0.7179, 0.546, 0.6287], ["O", 0.9088, 0.6477, 0.5789], ["P", 0.4653, 0.6547, 0.7372], ["O", 0.4827, 0.5064, 0.5812], ["O", 0.798, 0.6244, 0.9633], ["P", 0.1481, 0.4883, 0.5941], ["O", 0.0219, 0.1563, 0.9016], ["P", 0.6078, 0.3584, 0.6735], ["O", 0.7442, 0.3564, 0.6679], ["O", 0.9687, 0.3598, 0.9168], ["O", 0.6104, 0.4157, 0.7004], ["P", 0.1418, 0.546, 0.6922], ["P", 0.4119, 0.2257, 0.7602], ["P", 0.3353, 0.4459, 0.6991], ["O", 0.1475, 0.7602, 0.9616], ["P", 0.2489, 0.7191, 0.7218], ["P", 0.8725, 0.5074, 0.5918], ["O", 0.5298, 0.7572, 0.7125], ["O", 0.2352, 0.0482, 0.9218], ["N", 0.308, 0.0823, 0.8337], ["O", 0.9284, 0.9431, 0.5832], ["O", 0.2559, 0.2323, 0.8668], ["O", 0.7333, 0.3859, 0.5808], ["O", 0.3224, 0.6614, 0.7412], ["O", 0.9544, 0.8461, 0.8019], ["P", 0.8231, 0.6643, 0.7496], ["O", 0.4164, 0.8443, 0.6229], ["N", 0.9408, 0.8222, 0.7508], ["O", 0.2016, 0.9132, 0.5823], ["O", 0.404, 0.1443, 0.8821], ["O", 0.7096, 0.2632, 0.7703], ["O", 0.7486, 0.2304, 0.9389], ["O", 0.0977, 0.2663, 0.6571], ["P", 0.8089, 0.1498, 0.6136], ["P", 0.1313, 0.9343, 0.9049], ["P", 0.4926, 0.9846, 0.6113], ["P", 0.2014, 0.2148, 0.7736], ["O", 0.8629, 0.1284, 0.9669], ["O", 0.553, 0.836, 0.6659], ["O", 0.9076, 0.0808, 0.6197], ["O", 0.7137, 0.631, 0.7291], ["Be", 0.8254, 0.375, 0.6434], ["N", 0.6515, 0.0834, 0.6217], ["O", 0.1751, 0.8924, 0.7747], ["Be", 0.3841, 0.171, 0.9112], ["P", 0.2282, 0.2548, 0.6612], ["O", 0.5379, 0.0887, 0.9671], ["N", 0.068, 0.0557, 0.7813], ["P", 0.0399, 0.8945, 0.7749], ["N", 0.1604, 0.093, 0.6067], ["N", 0.3999, 0.573, 0.9203], ["O", 0.3832, 0.0507, 0.6171], ["O", 0.4734, 0.4618, 0.9672], ["P", 0.8344, 0.9856, 0.9565], ["O", 0.335, 0.7058, 0.8812], ["O", 0.1731, 0.0901, 0.6602], ["O", 0.1457, 0.3588, 0.5819], ["P", 0.2756, 0.0562, 0.5971], ["O", 0.9575, 0.9669, 0.9652], ["N", 0.8068, 0.9739, 0.8023], ["P", 0.4214, 0.2192, 0.8178], ["P", 0.2868, 0.1126, 0.8626], ["O", 0.1231, 0.7905, 0.9133], ["N", 0.5991, 0.0094, 0.7872], ["O", 0.1566, 0.9623, 0.8752], ["O", 0.7747, 0.0099, 0.7521], ["P", 0.4828, 0.4788, 0.911], ["O", 0.5496, 0.7015, 0.7608], ["O", 0.501, 0.9904, 0.5813], ["Be", 0.399, 0.3662, 0.8593], ["N", 0.707, 0.6361, 0.6072], ["N", 0.2104, 0.6146, 0.9285], ["N", 0.4263, 0.4997, 0.7258], ["O", 0.8904, 0.2859, 0.6313], ["O", 0.1858, 0.4394, 0.89], ["O", 0.8186, 0.9803, 0.9267], ["O", 0.3772, 0.1773, 0.5792], ["P", 0.6, 0.2073, 0.9477], ["N", 0.268, 0.191, 0.7468], ["O", 0.9811, 0.9097, 0.9096], ["O", 0.3699, 0.8884, 0.9337], ["P", 0.3437, 0.3394, 0.9534], ["P", 0.5622, 0.633, 0.5998], ["Be", 0.0641, 0.3767, 0.6453], ["P", 0.2815, 0.5887, 0.8989], ["O", 0.6937, 0.8667, 0.9664], ["O", 0.477, 0.609, 0.624], ["N", 0.6451, 0.3561, 0.9625], ["N", 0.8379, 0.5039, 0.6235], ["O", 0.6021, 0.769, 0.5844], ["N", 0.354, 0.2407, 0.7901], ["N", 0.8192, 0.5518, 0.7672], ["P", 0.044, 0.9326, 0.6601], ["P", 0.4618, 0.7237, 0.6833], ["O", 0.4679, 0.3525, 0.8346], ["N", 0.089, 0.6033, 0.7158], ["N", 0.6353, 0.5359, 0.923], ["O", 0.0565, 0.4814, 0.6682], ["N", 0.959, 0.8969, 0.6341], ["P", 0.8859, 0.3788, 0.9372], ["P", 0.9581, 0.9958, 0.8079], ["O", 0.0219, 0.0609, 0.8328], ["N", 0.4456, 0.0982, 0.762], ["N", 0.377, 0.3258, 0.9238], ["N", 0.2929, 0.294, 0.6902], ["Be", 0.453, 0.5028, 0.6471], ["Be", 0.5758, 0.4776, 0.7247], ["P", 0.5791, 0.1407, 0.7825], ["O", 0.3745, 0.6672, 0.9677], ["O", 0.8158, 0.9407, 0.8784], ["Be", 0.3029, 0.9468, 0.7562], ["O", 0.4775, 0.4786, 0.8818], ["N", 0.2266, 0.3955, 0.9584], ["O", 0.1625, 0.3209, 0.7783], ["Be", 0.0564, 0.3091, 0.9006], ["O", 0.4814, 0.2219, 0.6677], ["O", 0.5204, 0.1871, 0.9237], ["P", 0.9955, 0.0063, 0.6099], ["P", 0.7296, 0.9969, 0.7792], ["O", 0.954, 0.4276, 0.9639], ["O", 0.8345, 0.4833, 0.9282], ["O", 0.2719, 0.6207, 0.5824], ["P", 0.3029, 0.5602, 0.9461], ["N", 0.5501, 0.202, 0.809], ["Be", 0.7053, 0.3947, 0.7633], ["O", 0.2862, 0.8614, 0.7314], ["N", 0.4174, 0.562, 0.6759], ["N", 0.0023, 0.4853, 0.5838], ["P", 0.7167, 0.5044, 0.944], ["N", 0.3008, 0.7027, 0.6913], ["O", 0.8349, 0.1796, 0.5843], ["O", 0.1526, 0.4832, 0.6231], ["N", 0.6151, 0.4836, 0.652]]}, "definitions": "The barrier for holes is the channel's valence edge less the insulator's, and that for electrons is the insulator's conduction edge less the channel's. By our own rule, the glass's valence edge passes over one filled level for every 20 anions, which in oxides usually puts it 0.2 to 0.7 eV under the highest, and with nitrogen can put it further. Its conduction edge passes over up to as many empty levels that are spread over fewer than ten atoms.", "notes_on_the_results": {"why_null": "Most of this design's stacks have no gap, so charge can cross their interfaces and pin the line-up. The mean barriers are left null, as are those of each stack with no gap."}, "run_times": ["r²SCAN and HSE06 on the channel's crystal (4 atoms): 11 s on 16 vCPUs (Intel Xeon).", "melt, quench and vibrations of the glass with PET-MAD, 6 runs (117 atoms): 3,061 to 3,992 s each on 4 vCPUs (AMD EPYC).", "r²SCAN relaxation of the glass in the DFT code, 6 runs (117 atoms): 404 to 1,073 s each on 16 vCPUs (Intel Xeon).", "levels of the glass in the DFT code, once with HSE06 and twice with dielectric-dependent PBE0, 6 runs (117 atoms): 162 to 527 s each on 16 vCPUs (AMD EPYC, Intel Xeon).", "melt and quench of the insulator on the channel with PET-MAD, 10 runs (307 atoms): 1,190 to 2,684 s each on 16 vCPUs (AMD EPYC, Intel Xeon).", "r²SCAN relaxation of the stack in the DFT code, 10 runs (397 atoms): 537 to 1,318 s each on 16 vCPUs (AMD EPYC, Intel Xeon)."]}